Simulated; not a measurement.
{"film": "CuAl2", "face": "θ-CuAl₂(001)", "precursor": "Cu(hfac)2", "co_reactants": ["AlH3(N(CH3)3)"], "abbreviations": {"Hhfac": "hexafluoroacetylacetone (enol), C5H2O2F6", "hfac": "hexafluoroacetylacetonate, C5HO2F6"}, "about": "A calculated cycle of thermal atomic layer deposition (ALD), in growth on one face of the film itself, so it says nothing of nucleation on another material. Its values are calculated, and use a measurement only where they say so. The precursor and the process may never have been tried, and volatility wasn't calculated. * marks an adsorbed species, (g) a gas and (s) a solid. Formulas show which atoms are joined, and no multiple bonds.", "caveat": "In rev-vdW-DF2's tests of this slab with Cl, CO and an adatom, a finer k-mesh than the energies' moved an energy of adsorption by up to 0.07 eV (5.8%), a wider cell (where the site was the same) by 0.02 eV (1.8%), and more held layers by 0.10 eV (8.0%), where the percentages are of those energies' mean size. The film is taken to be this form of the crystal, though it may grow in another, or be amorphous.", "series": ["Thermal ALD on θ-CuAl₂(001) with AlH3(N(CH3)3), in which the metal's precursor changes", "Thermal ALD on θ-CuAl₂(001) from Cu(hfac)2, in which the co-reactant changes", "Thermal ALD from Cu(hfac)2 and AlH3(N(CH3)3), in which the film or its face changes"], "conditions": "Cu(hfac)2 at 10 Pa for 2 s, then AlH3(N(CH3)3) at 100 Pa for 10 s, each followed by 5 s in vacuum.", "method": {"slab": "The slab was cut from the crystal at rev-vdW-DF2's lattice (a = 6.044, c = 4.870 Å), and is 7.1 Å thick, with its lowest 55% of atoms held and Al outermost. In rev-vdW-DF2 it had the lowest surface energy of 29 endings of 9 low-index faces that aren't polar, each in its smallest cell, at chemical potentials midway between those of the film's equilibria with its two neighbouring solids.", "dft": "Plane-wave PAW DFT in our DFT code. Each adsorbed fragment and each step was calculated alone on a slab about 11 to 14 Å wide. Learned potentials proposed poses and paths, and rev-vdW-DF2 gave the structures and the adsorbates' harmonic vibrations. r²SCAN+rVV10, optB88-vdW and RPBE are single points on those. optB88-vdW is close kin to rev-vdW-DF2, so their agreement shows little. RPBE has no dispersion, and can leave a molecule unbound on those structures, which acts as a false barrier to its landing, so its kinetics means little for bulky precursors.", "network": "The steps were listed by rule: the loss of each ligand, the scissions of small fragments, chosen transfers of H and of ligands, and the ways to volatile products. A step outside that list may be faster. A metal complex or silane that any of our cycles doses is taken only in the pose in which it lands, even where a step makes it on the face. Some have a form that is lower by 0.2 to about 2 eV, so such a step can be far too slow. A larger ligand breaks down only by the one or two routes that a rough search with the learned potential PET-MAD found easiest, and takes H in one order. That choice matters: for one Ru precursor, adding other cycles' carbon fragments cut the growth 7 to 600 times, and the precursor's own deposition thousands of times. The co-reactant by itself runs on all this cycle's steps, which depend on the precursor's ligands, so its own deposit, and whether growth counts as self-limited, can differ greatly between cycles on one face.", "rates": "Harmonic transition-state theory, on the adsorbates' own modes less a saddle's lowest, with those under 50 cm⁻¹ raised to that, and ideal gases with their full entropy. There's no tunnelling, and equivalent paths count once. Diffusion and a molecule's landing in its adsorbed state are assumed to have no barrier. An atom joins or leaves a solid, with no barrier, as a bare adatom. On a flat face a lone one usually lies well above the solid, so the last ligand may leave more easily at a real step or island. A metal atom can also do so with one of the face's O, as at a kink, and in a further run with one halogen. Either can give etching, which may or may not be real. Where DFT's layers of a compound film's own elements, or of Al or Zn, gather into islands, atoms also pass straight between those and the solids, which can speed etching as well as growth, though a step's values are a lone adatom's. Other atoms first have to leave theirs.", "simulation": "Our own mean-field rate equations, with 15 sites a nm² and nothing fitted to measurements, ran from the clean face for up to 100 cycles. Residues can go on building up for thousands, so even a growth that isn't marked as still changing may later fall, or stop. By-products never return, one with a metal, Si or B but no C or H leaves no faster than its vapour pressure in that functional allows (where it isn't also a reactant, and the calculated solids and 100 Pa of O2 can make it up; RPBE's is often many powers of ten above the others', and can give false etching), and the face keeps its structure. In a cycle, residues stay on top and block the face, and a solid that their chemical potentials favour is only noted. The precursor was also run by itself, on the steps that all its cycles on this face share, and once more with its metal's carbides, nitrides, oxides and phosphides free to grow and one atomic layer of the film within reach. Any carbon of its own can also become graphite, with no barrier, in a third such run, and in no other. In those three its own O, and its N except on a nitride, are crowded as its other fragments are. No other solid has a surface of its own, so the model can miss the growth of an oxide that ends a real window. The cycles ended sooner only where they repeated exactly, or were very slow to integrate. Any others are marked as still changing if their deposit varied by over 5% plus 0.005 atoms a nm² in the last 30, unless they swing. A swing's mean can depend on the time steps. The metal and each calculated compound of the film's two elements can grow, with no barrier to nucleation or to mixing, though a bare metal atom reaches a compound only through its pure solid, and one atomic layer of the earlier film can react in each cycle, or in the whole of a reactant's run by itself. Many windows rest on that depth. Bare foreign adatoms that are under 1e-20 a site name no solid, unless the face also holds islands of them, or bare carbon chains.", "crowding": "A fragment's binding weakens as in DFT's layers of it, or of one with the same two or more atoms other than H, and steeply beyond the densest, which a small cell can make too sharp for a large ligand. Any other, and NH3, is raised by the layer's spreading pressure times its van der Waals footprint, and if it's volatile by at most its binding. Any attraction in DFT's layers is left out, unless single atoms gather into islands. A gas with a calculated vapour pressure counts as volatile above 1e-4 Pa, a sharp switch that can itself start or stop the growth. Only this cycle's own layers lend their curves, so another cycle on this face may crowd the same fragment differently. A molecule that may lie on top of the layer takes almost no room, so one that evaporates slowly can pile up past a layer. A metal complex's saddle is raised as its reactants are, and any other by the mean of its two sides. There are no hydrogen bonds between unlike species, so NH3 and H2O are hindered too much. In 5678 of our rev-vdW-DF2 calculations of a fragment or a saddle in a layer of another, made after this rule was chosen, the mean rise was 0.52 eV, and 0.80 eV by this rule, whose mean error was 0.50 eV (77% of the rises' mean size). 40% of those layers were of O, CO, Cl or F, and 75% on pure metals. A full layer can jam, since a step's products need their whole size in it, which can give a false lack of growth. Growth can be very sensitive to those sizes: making one residue 7% smaller cut one cycle's a hundredfold, and giving fragments that differ only in H their own sizes, in place of one, moved some onsets by over 200 K, in several functionals alike. The model also assumes that H crowds only H, that bare metal atoms crowd only each other, that a co-reactant's own O, N, halogen, Si, B, Al or Zn species crowd only each other (but for O beside a halide or oxide precursor), and that all the rest crowd each other. In DFT's layers those groups do crowd each other. The assumption stands in for a real layer's defects and for reactions on top of it, so the groups' amounts can add up to more than a real face holds. One further run has a single group. Where a layer was calculated in two cells, and its lone fragment binds more strongly in the wider one than in the narrower, that gain is left out, as is any smaller repulsion. Once off its Al, the alane's amine is crowded with the precursor's residues, on its own layer's curve, but is raised by at most its binding."}, "checks_against_measurements": ["This model missed our pass mark against published processes (70% of each outcome right, and temperatures within 50 K, better than guessing their median and 75% in order). So did an earlier version, whose cases guided its changes. It ran at its own doses, on flat faces, and is fitted to no case, but wasn't built blind to any. Growth counted, self-limited or not, at any temperature that the paper tried, unless one foreign solid stayed favoured. The figures are rev-vdW-DF2's. Its new cases are too few for a pass. Of 6 processes that grew the metal, it grew it in 3, but all of those are just old cases with one more dose. In 6 that grew an oxide or a nitride, it grew no metal, but nothing else either. For 7 precursors, its temperatures of decomposition were a mean 219 K from the published ones (42% of the absolute temperature; +162 K with its sign), or 120 K (23%; +40 K) if their carbon can become graphite, against 85 K for guessing their median. Many of the published ones are only upper bounds, and one is disputed. On the old cases, which are no test of the changes, it grew the metal in 19 of the 24 that did (RPBE in 4, and rev-vdW-DF2 in 2 if every adsorbate crowds every other), and wrongly in 3 of the 11 that didn't. It was off by 78 K (16%; +58 K) in 18 lowest reported temperatures of growth, against 47 K for guessing, and by 267 K (50%; +255 K) in 8 of decomposition, or 126 K (24%; +37 K) with graphite, against 86 K. Temperatures outside 50 to 650 °C count as those ends, and without graphite 9 of the 15 precursors didn't decompose below 650 °C. Most of the processes that grew the metal burn the ligands of Ru, Rh or Ir, and none confirms the model's growth from a chloride, or of a silicide or an aluminide.", "Against the tabulated enthalpies of 26 whole reactions of 12 precursors (halides, carbonyls and RuO₄), for each molecule of precursor, the mean absolute error was 1.57 eV (47% of the mean size) in rev-vdW-DF2, 1.59 (47%) in r²SCAN+rVV10, 1.94 (57%) in optB88-vdW and 1.76 (52%) in RPBE. Every one was too far uphill in every method, so the methods' spread doesn't show this error. VASP repeated three of them in all but RPBE, and was a further 0.05 to 0.36 eV uphill (2% to 13% of the error). In rev-vdW-DF2, 93 differences between them of over 0.3 eV (5.1 on average) were 15% off, and 95% had the right sign. So rev-vdW-DF2 missed our pass mark (0.5 eV and 15%). For 3 that burn two precursors' ligands, the mean absolute error was 5.53 eV (8.9% of the mean size) in rev-vdW-DF2, 4.46 (7.1%) in r²SCAN+rVV10, 5.67 (9.1%) in optB88-vdW and 4.88 (7.8%) in RPBE. So rev-vdW-DF2 missed our pass mark (the same).", "Against 15 barriers of small molecules on Ru, Rh, Ir and NiAl, derived from measurements (three are those of functionals that match molecular beams, one of them RPBE), the mean absolute error was 0.41 eV (46% of the mean size) in rev-vdW-DF2, 0.50 (55%) in r²SCAN+rVV10, 0.35 (39%) in optB88-vdW and 0.16 (18%) in RPBE. On average rev-vdW-DF2 put the 7 from the gas 0.56 eV (77%) too low, the 5 splittings on the surface 0.29 eV (31%) too low and the 3 recombinations 0.28 eV (22%) too high. In rev-vdW-DF2, 29 differences between them of over 0.2 eV (0.87 on average) were 58% off, and 86% had the right sign. So rev-vdW-DF2 missed our pass mark (0.2 eV and 25%, with differences under 50% off and 85% right in sign). RPBE met it. Trends between faces are barely tested. No measured case had a halogen, a precursor or a large ligand, or was on Mo or a silicide.", "Against 9 binding energies of H, O and small molecules on Ru, Rh and Ir, derived from measurements, the mean absolute error was 0.33 eV (29% of the mean size) in rev-vdW-DF2, 0.49 (43%) in r²SCAN+rVV10, 0.33 (29%) in optB88-vdW and 0.29 (25%) in RPBE. In rev-vdW-DF2, all of them were too strong. RPBE's error is mostly that of NH₃ and two alkanes, which it binds too weakly or not at all. In rev-vdW-DF2, 7 differences between them of over 0.2 eV (0.61 on average) were 25% off, and 100% had the right sign. So rev-vdW-DF2 missed our pass mark (0.2 eV and 25%, with differences under 50% off and 85% right in sign). Trends between faces are barely tested. No measured case had a halogen, a precursor or a large ligand, or was on Mo or a compound."], "this_network": {"fragments": 107, "steps": {"with a saddle": 156, "with an estimated top": 1, "dropped, since a fragment of theirs falls apart by itself": 2}, "layers": 21}, "how_steps_are_given": "Each functional's list is the reaction energy and the barrier (electronic, in eV), and log10 of the rate constant per second at 200, 300 and 400 °C. All are for the bare face, and count from reactants that lie apart, so crowding changes them. A rate is the constant times each reactant's coverage, and a landing's is for one site at its dose's pressure. The bonds and the prefactor are rev-vdW-DF2's, and the prefactor goes with the electronic barrier at 300 °C. The lists of fastest steps rank only scissions, chosen transfers and desorption, and not additions or most other reverse steps, which may be faster.", "cycle": {"simulation": "rev-vdW-DF2's at 150 °C", "outcome": "the cycles deposit an excess of the co-reactant's metal, off the film's composition, with solid C favoured; the co-reactant by itself, from the clean face, goes on depositing its own metal", "its last cycle's balance for each Cu atom, to two figures, without traces but with side reactions, which an endless supply of gas can make huge": "Cu(hfac)2(g) + 380000 AlH3(N(CH3)3)(g) → 0.068 Cu2Al3(s) + 0.83 CuAl2(s) + 0.037 CuAl(s) + 380000 Al(s) + 2 AlH2(hfac)(g) + 380000 N(CH3)3(g) + 580000 H2(g)", "route": "One closed route along that cycle's net flows, for one unit of CuAl2. Others run beside it, so its net reaction needn't be the balance.", "net": {"reaction": "Cu(hfac)2(g) + 4 AlH3(N(CH3)3)(g) → CuAl2(s) + 2 AlH2(hfac)(g) + 4 N(CH3)3(g) + 4 H2(g)", "electronic energy, and free energy at 200, 300 and 400 °C with each gas at 1 bar, in eV": {"rev-vdW-DF2": [-3.4, -6.72, -7.36, -8.0], "r²SCAN+rVV10": [-3.09, -6.41, -7.05, -7.69], "optB88-vdW": [-2.91, -6.24, -6.87, -7.51], "RPBE": [-3.93, -7.26, -7.89, -8.53]}, "agreement": "The functionals agree on the sign at 300 °C, where they differ by up to 1.02 eV, or 14% of its mean size.", "by_other_methods": {"about": "Enthalpy at 298 K, partly from measurement. The gases and the solid's free atoms are in each method, in Gaussians, with rev-vdW-DF2's vibrations. The atoms condense by their elements' measured enthalpies of sublimation (CRC Handbook, 2000), and a compound forms from its elements in rev-vdW-DF2. It has no spin–orbit coupling, whose lowering of a heavy atom would put deposition further downhill. No rate or simulation uses it. Against the tabulated enthalpies of 12 reductions of gaseous halides and oxides by H₂, the mean absolute error was 0.46 eV (20% of the mean size) in ωB97M-V, 0.55 (23%) in ωB97M(2) and 0.35 (15%) in CCSD(T). So ωB97M-V missed our pass mark (0.5 eV and 15%). On the 26 reactions by which the slabs' methods were checked, the mean absolute error was 0.72 eV (21% of the mean size) in ωB97M-V, 0.85 (25%) in ωB97M(2) and 0.32 (9.4%) in CCSD(T). On the 3 that burn ligands, the mean absolute error was 1.68 eV (2.7% of the mean size) in ωB97M-V, 1.68 (2.7%) in ωB97M(2) and 0.32 (2.1%) in CCSD(T) (on the 1 that gave a value). No scored case had Rh or Ir.", "enthalpy_at_25_°C_eV": {"ωB97M-V": -2.87, "ωB97M(2)": -2.9}}}, "doses": [{"dose": "Cu(hfac)2", "sum": "2 Al(s) + Cu(hfac)2(g) + 2 Al* → CuAl2(s) + 2 Al(hfac)*", "steps": [{"step": "Cu(hfac)2(g) → Cu(hfac)2*", "rev-vdW-DF2": [-6.16, 0.0, 3.6, 3.5, 3.5], "r²SCAN+rVV10": [-6.5, 0.0, 3.6, 3.5, 3.5], "optB88-vdW": [-6.59, 0.0, 3.6, 3.5, 3.5], "RPBE": [-3.28, 0.0, 3.6, 3.5, 3.5]}, {"step": "Cu(hfac)2* → Cu(hfac)* + hfac*, with no saddle by assumption", "note": "Many starts of Cu(hfac)2* fell apart as they relaxed on the learned potential PET-MAD, so the simulation lets it split and rejoin with no saddle, beside any path that has one. DFT didn't test that.", "reaction_energy_eV": {"rev-vdW-DF2": -1.25, "r²SCAN+rVV10": -0.97, "optB88-vdW": -1.3, "RPBE": -1.08}}, {"step": "Cu(hfac)* → Cu* + hfac*", "rev-vdW-DF2": [-0.27, 0.31, 8.9, 9.4, 9.8], "r²SCAN+rVV10": [-0.16, 0.53, 6.6, 7.5, 8.2], "optB88-vdW": [-0.4, 0.19, 10.2, 10.5, 10.7], "RPBE": [-0.18, 8.4, 9.0, 9.4], "bonds_at_the_saddle": "Cu–F 2.71 Å", "log10_prefactor": 12.2}, {"step": "Al(s) → Al*", "times": "2", "reaction_energy_eV": {"rev-vdW-DF2": 0.06, "r²SCAN+rVV10": 0.16, "optB88-vdW": 0.0, "RPBE": 0.04}}, {"step": "Al* + hfac* → Al(hfac)*", "times": "2", "rev-vdW-DF2": [0.67, 0.75, 4.9, 6.4, 7.5], "r²SCAN+rVV10": [0.45, 0.75, 4.9, 6.4, 7.5], "optB88-vdW": [0.78, 0.83, 4.1, 5.7, 6.9], "RPBE": [0.7, 0.77, 4.8, 6.3, 7.3], "bonds_at_the_saddle": "Al–O 2.70 Å", "log10_prefactor": 13.0}, {"step": "Cu* → Cu(s)", "reaction_energy_eV": {"rev-vdW-DF2": -0.4, "r²SCAN+rVV10": -0.4, "RPBE": -0.32}}, {"step": "1/2 Cu(s) + Al* → 1/2 CuAl2(s)", "times": "2", "reaction_energy_eV": {"rev-vdW-DF2": -0.31, "r²SCAN+rVV10": -0.4, "optB88-vdW": -0.26, "RPBE": -0.27}}]}, {"dose": "AlH3(N(CH3)3)", "sum": "2 Al(hfac)* + 4 AlH3(N(CH3)3)(g) → 2 Al(s) + 2 AlH2(hfac)(g) + 2 Al* + 4 N(CH3)3(g) + 4 H2(g)", "steps": [{"step": "AlH3(N(CH3)3)(g) → AlH3(N(CH3)3)*", "times": "4", "rev-vdW-DF2": [-1.75, 0.0, 4.9, 4.9, 4.9], "r²SCAN+rVV10": [-2.0, 0.0, 4.9, 4.9, 4.9], "optB88-vdW": [-1.72, 0.0, 4.9, 4.9, 4.9], "RPBE": [-1.04, 0.0, 4.9, 4.9, 4.9]}, {"step": "AlH3(N(CH3)3)* → AlH2(N(CH3)3)* + H*", "times": "4", "rev-vdW-DF2": [0.32, 0.65, 6.9, 8.1, 8.9], "r²SCAN+rVV10": [0.43, 0.64, 7.0, 8.2, 9.0], "optB88-vdW": [0.31, 0.69, 6.5, 7.8, 8.6], "RPBE": [0.25, 0.66, 6.9, 8.0, 8.9], "bonds_at_the_saddle": "Al–H 2.58 Å", "log10_prefactor": 13.8}, {"step": "AlH2(N(CH3)3)* → AlH(N(CH3)3)* + H*", "times": "4", "rev-vdW-DF2": [0.53, 7.8, 8.8, 9.5], "r²SCAN+rVV10": [0.39, 0.51, 8.1, 9.0, 9.7], "optB88-vdW": [0.25, 0.44, 8.8, 9.6, 10.2], "RPBE": [0.19, 0.53, 7.9, 8.8, 9.5], "bonds_at_the_saddle": "Al–H 4.13 Å", "log10_prefactor": 13.5}, {"step": "AlH(N(CH3)3)* → Al(N(CH3)3)* + H*", "times": "4", "rev-vdW-DF2": [0.16, 0.38, 8.9, 9.6, 10.1], "r²SCAN+rVV10": [0.27, 0.51, 7.5, 8.4, 9.1], "optB88-vdW": [0.13, 0.26, 10.2, 10.7, 11.0], "RPBE": [0.04, 0.39, 8.8, 9.5, 10.0], "bonds_at_the_saddle": "Al–H 2.49 Å", "log10_prefactor": 12.9}, {"step": "Al(hfac)* + H* → AlH(hfac)*", "times": "2", "rev-vdW-DF2": [-0.73, 9.5, 10.0, 10.4], "r²SCAN+rVV10": [-0.74, 0.43, 7.9, 8.7, 9.3], "optB88-vdW": [-0.78, 0.25, 9.8, 10.3, 10.7], "RPBE": [-0.79, 0.02, 12.3, 12.3, 12.4], "bonds_at_the_saddle": "Al–H 3.30 Å", "log10_prefactor": 12.5}, {"step": "AlH(hfac)* + H* → AlH2(hfac)*", "times": "2", "rev-vdW-DF2": [0.0, 0.55, 7.3, 8.3, 9.0], "r²SCAN+rVV10": [-0.11, 0.23, 10.7, 11.1, 11.4], "optB88-vdW": [-0.01, 0.65, 6.2, 7.4, 8.2], "RPBE": [0.12, 0.7, 5.7, 7.0, 7.9], "bonds_at_the_saddle": "Al–H 2.95 Å", "log10_prefactor": 13.1}, {"step": "AlH2(hfac)* → AlH2(hfac)(g)", "times": "2", "rev-vdW-DF2": [2.73, 2.73, -9.4, -4.4, -0.9], "r²SCAN+rVV10": [3.02, 3.02, -12.5, -7.0, -3.1], "optB88-vdW": [2.96, 2.96, -11.8, -6.4, -2.6], "RPBE": [1.09, 1.09, 8.1, 10.0, 11.4], "log10_prefactor": 19.6}, {"step": "Al(N(CH3)3)* → Al* + N(CH3)3*", "times": "4", "rev-vdW-DF2": [-0.18, 0.43, 9.2, 9.9, 10.4], "r²SCAN+rVV10": [-0.17, 0.54, 8.0, 8.9, 9.6], "optB88-vdW": [-0.19, 0.41, 9.4, 10.1, 10.5], "RPBE": [0.09, 0.45, 8.9, 9.7, 10.2], "bonds_at_the_saddle": "Al–N 3.31 Å", "log10_prefactor": 13.7}, {"step": "N(CH3)3* → N(CH3)3(g)", "times": "4", "rev-vdW-DF2": [0.98, 0.98, 7.3, 8.9, 10.0], "r²SCAN+rVV10": [1.06, 1.06, 6.4, 8.1, 9.3], "optB88-vdW": [1.04, 1.04, 6.6, 8.3, 9.5], "RPBE": [0.21, 0.21, 13.0, 13.1, 13.1], "log10_prefactor": 17.5}, {"step": "2 H* → H2*", "times": "4", "rev-vdW-DF2": [0.13, 0.76, 5.3, 6.6, 7.6], "r²SCAN+rVV10": [0.1, 0.66, 6.5, 7.6, 8.4], "optB88-vdW": [0.22, 0.9, 3.9, 5.5, 6.6], "RPBE": [0.07, 0.81, 4.8, 6.2, 7.2], "bonds_at_the_saddle": "H–H 1.10 Å", "log10_prefactor": 13.3}, {"step": "H2* → H2(g)", "times": "4", "rev-vdW-DF2": [0.05, 0.05, 11.3, 11.2, 11.2], "r²SCAN+rVV10": [0.05, 0.05, 11.3, 11.3, 11.2], "optB88-vdW": [0.06, 0.06, 11.2, 11.1, 11.1], "RPBE": [-0.01, 0.0, 12.0, 11.8, 11.6], "log10_prefactor": 11.7}, {"step": "Al* → Al(s)", "times": "2", "reaction_energy_eV": {"rev-vdW-DF2": -0.06, "r²SCAN+rVV10": -0.16, "optB88-vdW": 0.0, "RPBE": -0.04}}]}]}, "competing_reactions": {"fastest_steps_of_each_reactant_and_ligand": {"Cu(hfac)2*": [{"step": "Cu(hfac)2* → Cu(hfac)* + hfac*, with no saddle by assumption", "values": "as above"}, {"step": "Cu(hfac)2* → Cu(hfac)* + hfac*", "rev-vdW-DF2": [-1.25, 8.5, 9.1, 9.6], "r²SCAN+rVV10": [-0.97, 0.54, 6.5, 7.5, 8.2], "optB88-vdW": [-1.3, 0.29, 9.2, 9.7, 10.1], "RPBE": [-1.08, 0.29, 9.2, 9.7, 10.1], "bonds_at_the_saddle": "Cu–O 2.83 Å", "log10_prefactor": 12.2}, {"step": "Cu(hfac)2* + H* → Cu(hfac)* + Hhfac*", "rev-vdW-DF2": [-0.64, 1.21, 0.0, 2.2, 3.8], "r²SCAN+rVV10": [-0.55, 1.15, 0.6, 2.7, 4.2], "optB88-vdW": [-0.54, 1.36, -1.6, 0.8, 2.6], "RPBE": [-0.51, 1.25, -0.4, 1.8, 3.4], "bonds_at_the_saddle": "Cu–O 2.63 Å, O–H 1.22 Å", "log10_prefactor": 12.8}, {"step": "Cu(hfac)2* → Cu(hfac)2(g)", "rev-vdW-DF2": [6.16, 6.16, -45.8, -34.4, -26.3], "r²SCAN+rVV10": [6.5, 6.5, -49.5, -37.4, -28.9], "optB88-vdW": [6.59, 6.59, -50.5, -38.2, -29.6], "RPBE": [3.28, 3.28, -15.1, -9.0, -4.8], "log10_prefactor": 19.8}], "AlH3(N(CH3)3)*": [{"step": "AlH3(N(CH3)3)* → AlH2(N(CH3)3)* + H*", "values": "as above"}, {"step": "AlH3(N(CH3)3)* → AlH3* + N(CH3)3*", "rev-vdW-DF2": [0.2, 0.82, 5.8, 7.2, 8.1], "r²SCAN+rVV10": [0.29, 0.97, 4.1, 5.8, 7.0], "optB88-vdW": [0.2, 0.81, 5.8, 7.2, 8.2], "RPBE": [0.35, 0.73, 6.7, 7.9, 8.8], "bonds_at_the_saddle": "Al–N 3.39 Å", "log10_prefactor": 14.3}, {"step": "AlH3(N(CH3)3)* → AlH3(N(CH3)3)(g)", "rev-vdW-DF2": [1.75, 1.75, -0.1, 3.0, 5.1], "r²SCAN+rVV10": [2.0, 2.0, -2.8, 0.8, 3.3], "optB88-vdW": [1.72, 1.72, 0.2, 3.2, 5.3], "RPBE": [1.04, 1.04, 7.4, 9.2, 10.4], "log10_prefactor": 18.4}], "hfac*": [{"step": "hfac* → CF3CCHC(CF3)O* + O*", "rev-vdW-DF2": [-1.23, 0.22, 10.9, 11.3, 11.6], "r²SCAN+rVV10": [-1.44, 0.23, 10.7, 11.1, 11.5], "optB88-vdW": [-1.3, 0.18, 11.3, 11.6, 11.9], "RPBE": [-1.35, 0.21, 11.0, 11.4, 11.6], "bonds_at_the_saddle": "C–O 1.89 Å", "log10_prefactor": 13.2}, {"step": "hfac* → CF2C(O)CHC(CF3)O* + F*", "rev-vdW-DF2": [-1.74, 0.4, 9.0, 9.8, 10.4], "r²SCAN+rVV10": [-1.78, 10.4, 10.9, 11.3], "optB88-vdW": [-1.8, 0.46, 8.4, 9.3, 10.0], "RPBE": [-1.77, 0.38, 9.3, 10.0, 10.6], "bonds_at_the_saddle": "C–F 1.66 Å", "log10_prefactor": 13.3}, {"step": "hfac* → CF3C(O)CC(CF3)O* + H*", "rev-vdW-DF2": [0.95, 2.13, -8.1, -4.3, -1.7], "r²SCAN+rVV10": [0.96, 2.1, -7.8, -4.1, -1.5], "optB88-vdW": [0.93, 2.2, -8.9, -5.0, -2.3], "RPBE": [0.8, 2.04, -7.2, -3.6, -1.1], "bonds_at_the_saddle": "C–H 1.75 Å", "log10_prefactor": 14.4}], "N(CH3)3*": [{"step": "N(CH3)3* → N(CH3)3(g)", "values": "as above"}, {"step": "N(CH3)3* → CH3N(CH2)CH3* + H*", "rev-vdW-DF2": [0.21, 1.46, -1.1, 1.3, 3.0], "r²SCAN+rVV10": [0.3, 1.49, -1.4, 1.0, 2.8], "optB88-vdW": [0.12, 1.51, -1.7, 0.8, 2.6], "RPBE": [1.57, -2.3, 0.3, 2.1], "bonds_at_the_saddle": "C–H 1.51 Å", "log10_prefactor": 14.1}]}, "the_precursor_alone": {"about": "One dose and purge of the precursor on the clean face at 400 °C, in rev-vdW-DF2's simulation.", "gases_given_off_less_taken_up_per_nm2": {"Cu(hfac)2(g)": -1.6, "CF2CCHCCF(g)": 0.08, "H2(g)": 0.0071}, "left_on_each_nm2": {"F*": 7.8, "O*": 2.7, "Al(hfac)*": 2.0, "Al*": 1.6, "CCCHCC*": 1.2, "Cu*": 0.079}, "one_of_its_routes": "3 CuAl2(s) + Cu(hfac)2(g) → 4 CuAl(s) + 2 Al(hfac)*", "steps": [{"step": "Cu(hfac)2(g) → Cu(hfac)2*", "values": "as above"}, {"step": "Cu(hfac)2* → Cu(hfac)* + hfac*, with no saddle by assumption", "values": "as above"}, {"step": "Cu(hfac)* → Cu* + hfac*", "values": "as above"}, {"step": "Cu* → Cu(s)", "values": "as above"}, {"step": "CuAl2(s) → CuAl(s) + Al*", "times": "3", "reaction_energy_eV": {"rev-vdW-DF2": 0.12, "r²SCAN+rVV10": 0.16, "optB88-vdW": 0.06, "RPBE": 0.08}}, {"step": "Al* + hfac* → Al(hfac)*", "times": "2", "values": "as above"}, {"step": "Cu(s) + Al* → CuAl(s)", "reaction_energy_eV": {"rev-vdW-DF2": -0.51, "r²SCAN+rVV10": -0.64, "optB88-vdW": -0.46, "RPBE": -0.46}}]}, "by_thermodynamics": {"about": "Each reactant's most favourable overall reaction by itself or with the film, whatever its rate, among the calculated solids and this network's gases, by rev-vdW-DF2's free energy at 300 °C.", "Cu(hfac)2": {"reaction": "21 CuAl2(s) + Cu(hfac)2(g) → 4/3 Al2O3(s) + 10/3 Al4C3(s) + 4 AlF3(s) + 22 CuAl(s) + H2(g)", "electronic energy, and free energy at 200, 300 and 400 °C with each gas at 1 bar, in eV": {"rev-vdW-DF2": [-52.07, -50.04, -49.5, -48.96], "r²SCAN+rVV10": [-57.48, -55.45, -54.91, -54.37], "optB88-vdW": [-56.62, -54.59, -54.05, -53.5], "RPBE": [-42.8, -40.77, -40.23, -39.68]}, "agreement": "The functionals agree on the sign at 300 °C, where they differ by up to 14.68 eV, or 30% of its mean size."}, "AlH3(N(CH3)3)": {"reaction": "4 CuAl2(s) + AlH3(N(CH3)3)(g) → Al4C3(s) + 4 CuAl(s) + AlN(s) + 6 H2(g)", "electronic energy, and free energy at 200, 300 and 400 °C with each gas at 1 bar, in eV": {"rev-vdW-DF2": [-2.93, -6.32, -6.81, -7.31], "r²SCAN+rVV10": [-3.4, -6.79, -7.28, -7.78], "optB88-vdW": [-3.58, -6.97, -7.46, -7.96], "RPBE": [-1.53, -4.92, -5.4, -5.91]}, "agreement": "The functionals agree on the sign at 300 °C, where they differ by up to 2.06 eV, or 31% of its mean size."}}, "decomposition_in_the_gas": {"method": "Single points in Gaussian bases in our DFT code, on PBE0-D3(BJ) structures, for the single steps that a search with the learned potential OrbMol-v2 found likeliest. Saddles have transition-state theory's rates, and bonds that break without one a ceiling, from rejoining at every collision. The rates are for 10 Pa of the vapour in 100 Pa of N2, and are forward ones alone, so less is lost where the products rejoin. Surfaces, chains and routes of several steps aren't counted, and can be far faster. Against 5 measured rates of silanes' and aluminium alkyls' eliminations at high pressure, the rates were off by a mean factor of 18.1 in ωB97M-V, 19.8 in PBE0-D3(BJ) and 86.0 in r²SCAN-D4. As free-energy barriers, in ωB97M-V, 8 differences between them of over 0.2 eV (0.68 on average) were 29% off, and 100% had the right sign. So ωB97M-V missed our pass mark (tenfold, with differences under 50% off and 85% right in sign). No transition metal's rate was checked, nor the slowing at low pressure. These rates aren't in the simulation.", "Cu(hfac)2": {"fastest_at_400_°C": "Cu(hfac)2 → Cu(hfac) + hfac", "log10 of a ceiling on the calculated channels' forward rate per second at 200, 300 and 400 °C": {"ωB97M-V": [-12.0, -6.1, -2.0], "PBE0-D3(BJ)": [-12.3, -6.5, -2.4], "r²SCAN-D4": [-9.9, -5.6, -2.3], "ωB97M(2)": [-8.6, -3.4, 0.3]}}, "AlH3(N(CH3)3)": {"fastest_at_400_°C": "AlH3(N(CH3)3) → AlH3 + N(CH3)3", "log10 of a ceiling on the calculated channels' forward rate per second at 200, 300 and 400 °C": {"ωB97M-V": [2.3, 4.2, 5.3], "PBE0-D3(BJ)": [2.3, 4.2, 5.3], "r²SCAN-D4": [2.0, 4.1, 5.2], "ωB97M(2)": [2.2, 4.2, 5.3], "CCSD(T)": [2.1, 4.1, 5.3]}}}}, "simulated_growth": {"about": "Simulated every 25 °C. Growth is the metal's atoms a nm² in the last cycle, and counts from 0.15. It's unlimited, as in chemical vapour deposition, if it's over 30 or if a dose of the precursor by itself still deposits over a quarter as much after 200 to 1,900 s of it, on the shared steps, which lack any traps or routes that this cycle's add. That deposit may then still be changing, by tenfold or more. What one reactant deposits otherwise is named at about that share, and etching is a net loss of the metal. Such rates assume an endless supply of gas. Self-limited growth needn't be saturated, since the cycle may clear the residues that stop a reactant by itself. A window is where growth is self-limited, the metal's share of the deposit is within 9 at.% of the film's, the precursor doesn't go on depositing with its residues, and no foreign solid is named. One is named only if it's favoured at the end of every dose (in unlimited growth, of the precursor's), among the elements and the incomplete set of compounds, nearly all binary, that were calculated. The face also has to hold over one atom a nm² of each of its foreign elements, even if only in whole ligands, so a solid may be favoured within a window too. Of several, the one that gains most for each of its atoms is named, though another may be more stable. All four functionals put every checked deposition from a halide, a carbonyl or RuO4 too far uphill, by about half of its enthalpy's mean size, so a lack of growth, or etching, may be false even where they agree.", "doubt": "As the precursor lands, a ligand already lets go of much of its hold on the metal, so its binding includes that, and its first barriers aren't those of the whole molecule. Whether a search finds such a form is partly chance, and can make similar precursors' binding differ by over 2 eV. The precursor's carbon has no sink in the model's main runs, so any that stays shuts the face, and limits the growth by assumption. A lack of deposition by the precursor alone, or a window's upper end, is therefore no sign that it's stable. In the other limit, if its carbon can also become graphite with no barrier, which may be too easy, the precursor alone still stops up to 650 °C in rev-vdW-DF2. Other residues, or fragments that don't reach bare C, can still shut the face, so that is no sign of stability either. Near or below the simulated amounts of F* and O*, DFT's layers rebuild the face or react, so their saturation is unsure, and a real face may go on reacting.", "rev-vdW-DF2": {"outcomes": {"50 to 75 °C": "the cycles deposit an excess of the co-reactant's metal, with solid Al2O3 favoured; the co-reactant by itself, from the clean face, goes on depositing its own metal", "100 °C": "the cycles deposit an excess of the co-reactant's metal, with solid C favoured; the co-reactant by itself, from the clean face, goes on depositing its own metal", "125 °C": "the cycles deposit an excess of the co-reactant's metal, with solid Al2O3 favoured; the co-reactant by itself, from the clean face, goes on depositing its own metal", "150 to 200 °C": "the cycles deposit an excess of the co-reactant's metal, off the film's composition, with solid C favoured; the co-reactant by itself, from the clean face, goes on depositing its own metal", "225 to 650 °C": "the cycles deposit an excess of the co-reactant's metal, off the film's composition, with solid Al2O3 favoured; the co-reactant by itself, from the clean face, goes on depositing its own metal"}, "°C": [100, 150, 200, 250, 300, 350, 400], "Cu in a cycle": [0, 0.93, 0.77, 0.54, 0.59, 0.72], "Al in a cycle": [5200, 110000, 1100000, 3600000, 6800000, 9300000, 10000000], "Cu from the precursor alone, with no sink for its carbon": [0, 0, 0, 0, 0, 0, 0], "Cu from the precursor alone, if its residues can form solids, and its carbon graphite, with no barrier": [0, 0, 0, 0, 0, 0, 0], "atoms from AlH3(N(CH3)3) alone, in one dose after a long exposure of the clean face": [120000, 1500000, 7900000, 12000000, 12000000, 11000000, 11000000], "still_changing_in_the_last_cycle": "100 to 175 °C", "C left in broken ligands by its first dose": [7.4, 5.6, 5.5, 5.5, 5.6, 5.9, 6.3]}, "r²SCAN+rVV10": {"outcomes": {"50 to 100 °C": "the cycles deposit an excess of the co-reactant's metal, with solid Al2O3 favoured; the co-reactant by itself, from the clean face, goes on depositing its own metal", "125 °C": "the cycles deposit an excess of the co-reactant's metal, off the film's composition, with solid Al2O3 favoured; the co-reactant by itself, from the clean face, goes on depositing its own metal", "175 °C": "the cycles deposit an excess of the co-reactant's metal, with solid Al2O3 favoured; the co-reactant by itself, from the clean face, goes on depositing its own metal", "200 °C": "the cycles deposit an excess of the co-reactant's metal, off the film's composition, with solid C favoured; the co-reactant by itself, from the clean face, goes on depositing its own metal", "225 to 250 °C": "the cycles deposit an excess of the co-reactant's metal, with solid Al2O3 favoured; the co-reactant by itself, from the clean face, goes on depositing its own metal", "275 °C": "the cycles deposit an excess of the co-reactant's metal, off the film's composition, with solid C favoured; the co-reactant by itself, from the clean face, goes on depositing its own metal", "300 to 650 °C": "the cycles deposit an excess of the co-reactant's metal, off the film's composition, with solid Al2O3 favoured; the co-reactant by itself, from the clean face, goes on depositing its own metal"}, "°C": [100, 150, 200, 250, 300, 350, 400], "Cu in a cycle": [0, 0.34, 0.015, 0.68, 0.4], "Al in a cycle": [200, 6600, 100000, 930000, 5500000, 9600000, 10000000], "Cu from the precursor alone, with no sink for its carbon": [0, 0, 0, 0, 0, 0, 0], "Cu from the precursor alone, if its residues can form solids, and its carbon graphite, with no barrier": [0, 0, 0, 0, 0, 0, 0], "atoms from AlH3(N(CH3)3) alone, in one dose after a long exposure of the clean face": [480000, 3700000, 12000000, 11], "still_changing_in_the_last_cycle": "50, 150 and 200 to 250 °C", "C left in broken ligands by its first dose": [5.6, 5.3, 5.5, 5.6, 5.8, 6.2, 6.4]}, "optB88-vdW": {"outcomes": {"50 to 75 °C": "the cycles deposit an excess of the co-reactant's metal, with solid Al2O3 favoured; the co-reactant by itself, from the clean face, goes on depositing its own metal", "100 °C": "the cycles deposit an excess of the co-reactant's metal, off the film's composition, with solid Al2O3 favoured; the co-reactant by itself, from the clean face, goes on depositing its own metal", "150 °C": "the cycles deposit an excess of the co-reactant's metal, off the film's composition, with solid C favoured; the co-reactant by itself, from the clean face, goes on depositing its own metal", "175 to 650 °C": "the cycles deposit an excess of the co-reactant's metal, off the film's composition, with solid Al2O3 favoured; the co-reactant by itself, from the clean face, goes on depositing its own metal"}, "°C": [100, 150, 200, 250, 300, 350, 400], "Cu in a cycle": [0.17, 0.18, 0.2, 0.29], "Al in a cycle": [530, 14000, 150000, 490000, 1300000, 2800000, 4800000], "Cu from the precursor alone, with no sink for its carbon": [0, 0, 0, 0, 0, 0, 0], "Cu from the precursor alone, if its residues can form solids, and its carbon graphite, with no barrier": [0, 0, 0, 0, 0, 0, 0], "atoms from AlH3(N(CH3)3) alone, in one dose after a long exposure of the clean face": [26000, 280000, 1300000, 4300000, 9500000, 24, 14], "still_changing_in_the_last_cycle": "50, 100, 150, 275 and 375 to 400 °C", "C left in broken ligands by its first dose": [6.2, 5.4, 5.5, 5.6, 5.8, 6.2, 6.4]}, "RPBE": {"outcomes": {"50 to 75 °C": "the cycles deposit an excess of the co-reactant's metal, with solid Al2O3 favoured; the co-reactant by itself, from the clean face, goes on depositing its own metal", "100 to 150 °C": "the cycles deposit an excess of the co-reactant's metal, with solid C favoured; the co-reactant by itself, from the clean face, goes on depositing its own metal", "175 to 650 °C": "the cycles deposit an excess of the co-reactant's metal, with solid Al2O3 favoured; the co-reactant by itself, from the clean face, goes on depositing its own metal"}, "°C": [100, 150, 200, 250, 300, 350, 400], "Cu in a cycle": [0, 0.0089, 0.013, 0.032, 0, 0, 0], "Al in a cycle": [16000, 130000, 420000, 810000, 910000, 700000, 500000], "Cu from the precursor alone, with no sink for its carbon": [0, 0, 0, 0, 0, 0, 0], "Cu from the precursor alone, if its residues can form solids, and its carbon graphite, with no barrier": [0, 0, 0, 0, 0, 0, 0], "atoms from AlH3(N(CH3)3) alone, in one dose after a long exposure of the clean face": [16000, 130000, 420000, 810000, 910000, 700000, 500000], "still_changing_in_the_last_cycle": "250 to 275 °C", "C left in broken ligands by its first dose": [7.3, 5.4, 4.9, 4.9, 5.0, 5.4, 5.8]}, "rev-vdW-DF2, if every adsorbate crowds every other": {"50 to 225 °C": "no growth of CuAl2, with solid Al2O3 favoured; the co-reactant by itself, from the clean face, goes on depositing its own metal", "250 to 650 °C": "no growth of CuAl2, with solid C favoured; the co-reactant by itself, from the clean face, goes on depositing its own metal"}}, "one_simulated_cycle": {"about": "Cycle 100 of rev-vdW-DF2's simulation at 150 °C, on each nm². Only the largest amounts are given.", "doses": [{"dose": "Cu(hfac)2", "left_after_its_purge": {"Al*": 11, "F*": 11, "O*": 4.2, "Al(hfac)*": 0.56}, "change_in_solids": {"Al(s)": -1.0, "CuAl2(s)": 0.23}}, {"dose": "AlH3(N(CH3)3)", "gases_given_off_less_taken_up": {"H2(g)": 160000, "N(CH3)3(g)": 110000, "AlH3(N(CH3)3)(g)": -110000, "AlH2(hfac)(g)": 0.56}, "left_after_its_purge": {"Al*": 11, "F*": 11, "O*": 4.2}, "change_in_solids": {"Al(s)": 110000}}], "atoms_still_piling_up_in_each_cycle": {"F": 0.0064, "C": 0.0054}}, "simulated_window_up_to_400_°C": {"rev-vdW-DF2": "none", "r²SCAN+rVV10": "none", "optB88-vdW": "none", "RPBE": "none", "agreement": "No functional has one.", "rev-vdW-DF2, if every adsorbate crowds every other": "none"}}